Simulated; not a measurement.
{"formula": "LiN3", "space_group": "C2/m", "property": "the elastic constants, and the bulk, shear and Young's moduli, in a hybrid", "method": {"name": "small strains in a hybrid, starting from the crystal as relaxed in r²SCANh", "program": "dft", "run_in": "r²SCANh", "as_run": ["The DFT code strained the relaxed crystal in r²SCANh. Its stresses are corrected for a coarse k-mesh by runs of r²SCAN."], "by_quantity": ["bulk modulus: r²SCANh, Hill's mean"], "in_general": "The crystal is strained slightly along each independent direction, in the hybrid that relaxed it and its own magnetic order. Each cell's atoms are relaxed on a coarse k-mesh, and r²SCAN's change of stress on a fine one corrects for that, except in a magnetic or correlated insulator, or where a strain nearly closes r²SCAN's gap. The moduli are Hill's means at 0 K. The DFT code relaxes the crystal and each strained cell's atoms, and gives the stresses. Our own scripts combine them and fit the constants."}, "notes": ["The DFT code strained the relaxed crystal in r²SCANh. Its stresses are corrected for a coarse k-mesh by runs of r²SCAN."], "caution": "Some of these results are doubtful; see the notes after them.", "structure": {"cell": {"a": 5.533, "b": 3.296, "c": 4.838, "beta": 105.07}, "sites": [["Li", "2a", 0, 0, 0], ["N", "2d", 0, 0.5, 0.5], ["N", "4i", 0.3847, 0, 0.2612]], "relaxed_in": "r²SCANh", "starting_structure": "a calculated one from the Materials Project"}, "values": {"bulk_modulus_in_GPa": 40, "shear_modulus_in_GPa": 17, "Young's_modulus_in_GPa": 44}, "notes_on_the_results": {"notes": ["Elastic constants in GPa (atoms relaxed under strains of about 1%, x along a and y in the plane of a and b): C₁₁ = 73.9, C₁₂ = 21.3, C₁₃ = 15.5, C₂₂ = 58.6, C₂₃ = 21.6, C₃₃ = 152, C₄₄ = 3.2, C₅₅ = 25.3, C₆₆ = 21.6, C₁₅ = 10.7, C₂₅ = 3.0, C₃₅ = 28.8, C₄₆ = −3.6.", "A polycrystal, by Hill's mean: bulk modulus 39.7 GPa, shear modulus 16.9 GPa, Young's modulus 44.3 GPa, Poisson's ratio 0.31. The crystal is so anisotropic that the mean is only a rough guide, since Reuss's and Voigt's bounds put the shear modulus between 8.7 and 25.0 GPa.", "Held at r²SCANh's lattice and not its own, and with its atoms relaxed, r²SCAN gives a bulk modulus of 40.4 GPa and a shear modulus of 16.0 GPa."]}, "run_times": {"this_calculation": ["r²SCAN relaxation in a fixed cell for the elastic constants, 9 runs (4 atoms, 405 k-points): from 5 s (3 steps) to 9 s (5 steps) on 4 vCPUs (AMD EPYC), summing to 61 s.", "r²SCANh relaxation in a fixed cell for the elastic constants, 8 runs (4 atoms, 75 k-points): from 3 s (1 step) to 18 s (4 steps) on 16 vCPUs, summing to 47 s.", "r²SCAN single point for the elastic constants, 16 runs (4 atoms): from 3 s (75 k-points) to 7 s (405 k-points) on 4 vCPUs (AMD EPYC), summing to 61 s.", "Together these used 21 vCPU-minutes."]}}